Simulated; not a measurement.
{"material": "amorphous Al₂O₃", "defect": "Mg in place of Al", "method": "These results are calculated by density functional theory, in the hybrid HSE06 unless a key names another functional. The film is modelled by 6 periodic cells, with no surface, which were chosen from 8 for a low energy and a wide gap. First the learned potential PET-MAD-S 1.6 quenched them from the melt at about 60 K/ps, with springs to keep hot anions from pairing. r²SCAN then aged each by keeping whichever of over 100 local disturbances lowered it, and r²SCAN+rVV10 relaxed it to zero stress. Plain r²SCAN then relaxed its atoms once more. Each site is a random Al atom of a cell. The film only relaxes about the defect, and isn't melted or annealed with it, so an impurity that was there during growth may be bonded otherwise. Our plane-wave PAW DFT code relaxed each charge at fixed volume and spin, first in r²SCAN (500 eV) from distorted starts and from the neighbouring charges' structures, and then in HSE06 (450 eV) from the best of those, at the k-point (¼, ¼, ¼), with Γ too for the band edges. Spin–orbit coupling and zero-point motion are left out. Charged cells have Kumagai and Oba's correction, and vertical levels that of Gake et al., both in our own code, with the film's dielectric constants from perturbation theory in r²SCAN, at Γ in one to three of its cells.", "known_error": "In our tests, mostly on vacancies, H and main-group guests in oxides and nitrides, a site's thermodynamic level in HSE06 moved by 0.05 eV in VASP at the same structures (root mean square), by 0.2 in a cell four times as large, and by 0.2 with 60% more starts, which moved a mean of six sites by 0.1. Most hardly moved, and a few by 1 eV or more. Those starts moved HSE06's vertical levels by 0.4 eV, and formation energies in both HSE06 and r²SCAN by 0.2, apart from two sites in Si₃N₄. Where we compared them, HSE06's gaps of such cells lay from about 1.5 eV under measured ones (SiO₂ and AlN) to about 1 over (Nb₂O₅), so whether a level near an edge is in a real film's gap isn't settled.", "check_against_measurements": "In HSE06, eleven vertical levels in amorphous oxides were 0.9 eV from measured absorption, photoemission and detrapping energies (root mean square), which misses our bar of 0.6, though an absorption also has the attraction that these leave out. The error in a change was 1.2 eV, against 2.1 for predicting none. HSE06's thermodynamic levels in two silicate glasses failed against redox potentials in melts: under 80% of pairs were in order, and changes were worse than predicting none. A melt compensates each charge and these cells don't, and the errors follow the defect's charge, by about 1 eV for each unit.", "definitions": "A level is the Fermi level at which two relaxed charges are equal in energy, whatever barrier lies between them. A vertical level keeps the atoms of its first charge, and has no attraction between electron and hole. Each method's edges are its own highest filled and lowest empty levels of the same cell with nothing added. They can be tail states, and they and the film's own traps can lie on the miscoordinated atoms that a fast quench leaves. U is the level at which a charge gains an electron less that at which it loses one. It is given only at sites where every carrier is on or beside the defect, and the spin on the Mg changes in both steps with no bond between anions made or broken, so its mean needn't be the difference of the mean levels. A carrier counts as spread if under about half of it lies in a sphere of 15 atoms' volume. So small a cell can't hold a shallow, hydrogen-like state. A state with no unpaired electron is spin-restricted. Each method has its own state of each charge, which is the lowest that it found, except that one with a spread carrier has to be 0.7 eV lower to count, and one with a carrier trapped elsewhere 0.5 eV. Charges that weren't tried can be lower, as the film itself can trap further carriers. A bond is any contact within 0.45 Å of the covalent radii's sum that no third atom bridges at over 80°. Formation energies have the Fermi level at the method's own valence edge, and exchange atoms with hcp Mg and fcc Al. They leave out what the glass itself gained, where undoing the defect shows a gain. If the Mg held all the change, its formal valence would be the charge plus 3. An atom's spin or share is that in its Voronoi cell.", "charges_tried": ["0", "−1"], "site": "1 of 6", "place_angstrom": [2.07, 0.73, 1.0], "bonds_of_the_Al_that_was_there_in_r2scan": "O at 1.78, O at 1.82, O at 1.86, O at 1.90, O at 1.92 Å", "the_host_cells_atoms_by_number_of_bonds_in_r2scan": {"Al": {"4": 16, "5": 25, "6": 3}, "O": {"3": 57, "4": 9}}, "structure_before_relaxing_made_from_the_r2scan_host": {"lattice_angstrom": [[10.449, 0.259, -0.019], [0.262, 10.756, 0.165], [-0.018, 0.166, 10.526]], "positions_angstrom": {"Al1": [6.58, 10.98, 6.12], "Al2": [1.52, 3.31, 2.31], "Al3": [10.37, 10.93, 10.51], "Al4": [8.77, 9.14, 6.63], "Al5": [0.96, 8.06, 4.69], "Al6": [7.98, 6.15, 5.68], "Al7": [7.41, 5.79, 0.95], "Al8": [1.61, 1.05, 4.25], "Al9": [8.69, 9.91, 3.99], "Al10": [6.87, 8.11, 9.58], "Al11": [3.22, 6.97, 6.41], "Al12": [0.59, 3.12, 9.96], "Al13": [7.49, 10.69, 8.89], "Al14": [1.97, 8.17, 0.34], "Al15": [7.81, 3.78, 6.49], "Al16": [9.69, 1.61, 2.25], "Al17": [3.84, 7.44, 8.91], "Al18": [6.01, 8.2, 6.85], "Al19": [8.77, 5.45, 8.91], "Al20": [4.64, 2.1, 4.0], "Al21": [2.36, 0.94, 8.54], "Al22": [9.95, 7.95, 9.27], "Al23": [9.3, 7.01, 3.03], "Al24": [0.28, 5.63, 0.72], "Al25": [6.92, 1.86, 1.5], "Al26": [3.53, 3.02, 10.41], "Al27": [8.29, 2.46, 8.82], "Al28": [0.48, 2.52, 6.94], "Al29": [1.43, 8.69, 7.69], "Al30": [2.34, 6.33, 3.1], "Al31": [4.79, 7.46, 1.51], "Al32": [3.37, 9.71, 3.6], "Al33": [5.03, 2.28, 7.23], "Al34": [3.55, 10.23, 6.75], "Al35": [7.92, 4.07, 3.42], "Al36": [2.69, 4.0, 5.0], "Al37": [4.94, 5.2, 5.42], "Al38": [5.03, 4.35, 2.28], "Al39": [3.0, 4.25, 7.91], "Al40": [9.11, 1.53, 5.36], "Al41": [6.05, 3.78, 9.64], "Al42": [5.94, 10.16, 3.1], "Al43": [8.3, 9.64, 1.15], "O44": [1.94, 4.58, 3.37], "O45": [7.37, 9.26, 7.85], "O46": [2.87, 2.28, 4.47], "O47": [5.61, 1.81, 5.51], "O48": [8.24, 3.07, 4.85], "O49": [7.26, 5.09, 9.97], "O50": [0.45, 1.38, 5.6], "O51": [5.01, 6.96, 5.99], "O52": [10.07, 8.86, 7.75], "O53": [2.48, 8.13, 3.67], "O54": [6.75, 4.95, 2.36], "O55": [8.8, 0.74, 9.12], "O56": [8.7, 5.3, 7.07], "O57": [3.09, 5.77, 5.11], "O58": [8.58, 5.74, 4.06], "O59": [0.42, 1.44, 0.49], "O60": [3.13, 1.2, 10.1], "O61": [4.38, 0.35, 3.52], "O62": [6.9, 3.4, 7.97], "O63": [2.2, 10.81, 2.81], "O64": [1.96, 10.34, 7.85], "O65": [0.55, 2.14, 3.14], "O66": [9.4, 3.76, 9.33], "O67": [7.03, 10.84, 1.94], "O68": [7.63, 7.79, 6.01], "O69": [8.44, 10.92, 6.26], "O70": [6.68, 4.94, 5.61], "O71": [0.93, 1.95, 8.52], "O72": [2.21, 3.86, 9.5], "O73": [0.57, 3.97, 1.0], "O74": [9.1, 6.2, 1.45], "O75": [1.55, 7.63, 6.25], "O76": [3.39, 8.48, 7.52], "O77": [3.28, 6.01, 8.01], "O78": [5.64, 2.51, 2.51], "O79": [9.16, 0.23, 1.28], "O80": [1.66, 3.81, 6.61], "O81": [7.11, 9.7, 10.31], "O82": [8.29, 7.22, 9.16], "O83": [4.59, 4.06, 4.02], "O84": [6.38, 7.2, 0.72], "O85": [4.09, 6.06, 2.31], "O86": [1.51, 6.75, 1.33], "O87": [4.86, 3.98, 0.5], "O88": [5.26, 9.76, 6.36], "O89": [4.51, 3.19, 8.81], "O90": [9.11, 2.58, 7.05], "O91": [0.46, 6.75, 3.66], "O92": [5.56, 7.6, 8.55], "O93": [9.7, 9.16, 10.57], "O94": [8.35, 2.8, 2.16], "O95": [4.81, 8.87, 2.59], "O96": [3.57, 1.15, 7.28], "O97": [8.56, 8.64, 2.68], "O98": [4.19, 3.9, 6.51], "O99": [6.98, 2.36, 10.28], "O100": [3.71, 7.99, 10.61], "O101": [1.62, 10.07, 10.91], "O102": [6.21, 0.95, 7.76], "O103": [2.65, 10.26, 5.2], "O104": [9.19, 0.72, 3.74], "O105": [2.79, 2.45, 1.48], "O106": [7.01, 10.05, 4.48], "O107": [9.82, 9.03, 5.05], "O108": [10.35, 6.18, 9.54], "O109": [1.44, 7.9, 9.27], "Mg110": [2.07, 0.73, 1.0]}}, "gap_in_hse06_ev": 5.67, "gap_in_r2scan_ev": 4.57, "levels": [{"charges": "0/−1", "above_valence_edge_in_hse06_ev": 0.96, "below_conduction_edge_in_hse06_ev": 4.71, "above_valence_edge_in_r2scan_ev": 0.26, "notes_on_hse06": ["Here the spin changes on the atoms beside the Mg, and hardly on the Mg itself."]}], "vertical_levels": [{"from_charge": "0", "to_charge": "−1", "above_valence_edge_in_hse06_ev": 3.11, "below_conduction_edge_in_hse06_ev": 2.56}], "states_in_hse06": [{"charge": "0", "unpaired_electrons": 1, "carriers": "on or beside the defect", "lowest_of_the_charges_tried_at_fermi_levels": "below 0.96 eV", "formation_energy_in_r2scan_ev": 3.61, "bonds_of_the_added_Mg": "O at 1.91, O at 1.92, O at 2.00, O at 2.06, O at 2.12 Å", "atoms_with_most_spin": [{"atom": "O63", "spin": 0.61, "from_the_added_atom_angstrom": 1.9, "bonds": "Al at 1.77, Mg at 1.92, Al at 1.96 Å"}, {"atom": "O61", "spin": 0.34, "from_the_added_atom_angstrom": 3.4, "bonds": "Al at 1.76, Al at 1.92, Al at 1.94 Å"}], "other_minima": [{"uncorrected_energy_over_this_in_hse06_ev": 0.41, "unpaired_electrons": 1}], "unpaired_electrons_tried_in_either_method": [1], "starts": {"HSE06": 3, "r²SCAN": 8}, "largest_force_ev_per_angstrom": 0.016, "relaxed_positions_of_atoms_that_moved_over_0.15_angstrom": {"Al32": [3.45, 9.51, 3.78], "O60": [3.26, 1.31, 10.01], "O63": [2.56, 10.79, 2.93], "O65": [0.7, 1.98, 3.06], "O105": [2.95, 2.65, 1.51]}}, {"charge": "−1", "unpaired_electrons": 0, "lowest_of_the_charges_tried_at_fermi_levels": "above 0.96 eV", "formation_energy_in_r2scan_ev": 3.87, "correction_included_in_hse06_ev": 0.22, "bonds_of_the_added_Mg": "O at 1.91, O at 1.94, O at 2.04, O at 2.08, O at 2.13 Å", "unpaired_electrons_tried_in_either_method": [0], "starts": {"HSE06": 1, "r²SCAN": 7}, "largest_force_ev_per_angstrom": 0.019, "relaxed_positions_of_atoms_that_moved_over_0.15_angstrom": {"O60": [3.25, 1.29, 10.08], "O63": [2.05, 10.69, 2.97], "O105": [2.93, 2.65, 1.55]}}]}